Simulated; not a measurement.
{"property": "core-level binding energies and their shifts (XPS)", "surface": "amorphous SiO₂ with 4.1 Si–CH₃ per nm²", "species": "Hf(OiPr)4 (tetraisopropoxohafnium), after a reaction on the surface. It is split into C9H21HfO3 (bonded to the surface's O) and C3H7O (bonded to the surface's Si). Within the adsorbate 1 Hf–O bond opened. Within the slab 2 Si–O bonds opened and 1 Si–O bond formed.", "structure_from": "r²SCAN+rVV10 in our DFT code relaxed it, after a search with a learned potential. That search was for the whole adsorbate and met this product on the way, so other products may lie lower, and the barrier to it wasn't calculated. In that functional it lies at -1.53 eV from the clean slab and the free adsorbate.", "series": ["Core levels of the products of the adsorption of compounds of Hf on amorphous SiO₂ with 4.1 Si–CH₃ per nm², changing the ligands", "Core levels of the products of the adsorption of Hf(OiPr)4 on the metals, nitrides and oxides that meet in selective deposition, changing the surface", "Core levels of the products of the adsorption of Hf(OiPr)4 on amorphous SiO₂, changing how the surface is ended"], "slab": "The slab was cut from a glass that the learned potential PET-MAD-S 1.6 quenched from the melt, and that r²SCAN+rVV10 relaxed to zero stress. Its lower part is held, and the cut bonds there are capped with H or OH. That potential chose which silanols to condense, and annealed the top, and r²SCAN+rVV10 then chose among several forms. CH₃ took the place of every silanol's OH, and one Si bears two. The cell holds 2 copies of that patch, and the counts and areas in its description are for one. Here its cell has 112 O, 58 Si, 76 H, 24 C and Hf in all, on 2.90 nm², which makes 0.34 of the added species per nm². This is one patch of 1.5 nm² of one glass, whose sites differ from each other and from other patches'. It has strained small rings, and hollows about 5 Å deep. Its CH₃ are crowded, so taking one off can also release strain.", "definition": "A binding energy is the energy that takes one electron out of that atom's core shell, with the other electrons relaxed and the nuclei held, as in the main line of an X-ray photoelectron spectrum (XPS). It counts from the clean face's vacuum level, with the substrate's own lines held where they are on the clean face, as spectra are aligned in practice. A measured spectrum counts from the sample's Fermi level, and so lies several eV lower, so it's the distances between the lines here, the substrate's included, that compare with one. A shift is this line less the other, so that a positive one is a higher binding energy. Its initial-state part is the change in the depth of the shell's Kohn–Sham level without a hole, and its final-state part is the rest, which is negative where the hole is better screened. Satellites, multiplets and vibrations are left out.", "method": "Plane-wave PAW DFT in VASP 6.6.1, in r²SCAN, HSE06 and PBEsol, all on that one structure, with a cutoff of 450 eV, real-space projectors, Gaussian smearing of 0.05 eV, the Γ point, and the Coulomb kernel cut off across the vacuum. The PAW files are O, Si_GW, H, C and Hf_sv_GW. Each energy is the difference of two self-consistent total energies, with and without the hole (ΔSCF). The hole is spherical and has no spin, and the rest of the core is frozen. The runs have no spin. The electron leaves the slab. Our own classical correction turns the thin slab, with a hole in every cell, into a thick solid with one hole. It treats the hole as a charge in a layered dielectric (after Komsa and Pasquarello, Phys. Rev. Lett. 110, 095505, 2013), whose permittivity is the slab's own answer to a field in r²SCAN. With a hole the bands' fillings are held, with few or no empty bands, so VASP's warnings of too few bands and of their order are expected. The energy is minimised until a step gains under 3 meV, or for at most 16 steps (twice, if those still gain over 30), in PBEsol from the ground state's orbitals, and then in each other functional from the last one's. That aims at the state which grows out of the ground state, though where the hole pulls an empty level down, electrons can drift into it. Charges are Bader's, from critic2, and count the hole's own. They're only a rough guide to a shift, since a hole makes its atom's basin swell, and the border between two atoms of one element moves easily. So a species' gain of Bader electrons overstates what the hole draws from the slab, most of all where its atom is bonded to the surface. A bond here is a distance within about 0.4 Å of the sum of two covalent radii.", "scale": "The calculation gives only differences, so each functional is made to match one measured line of each element, which no shift depends on: Hf 4f7/2 at 14.2 eV from the Fermi level in hafnium (as given by the X-Ray Data Booklet), with HSE06 made to match r²SCAN on HfCl4 gas instead; O 1s at 539.9 eV in H2O gas (as given by Ozaki et al., 2016); C 1s at 290.84 eV in CH4 gas (as given by Wang and Chong, 2025); Si 2p3/2 at 107.1 eV in SiH4 gas (our estimate from the 107.3 eV that Ozaki et al., 2016 give for Si 2p, which we take for the doublet's centre). ", "known_errors": "Our lab check was on OH, water and small molecules on oxides, half of them on TiO₂. r²SCAN missed 14 measured shifts between two lines of one element in one sample by 0.30 eV on average, or 11% of their mean size (HSE06 by 0.31 eV and PBEsol by 0.29 eV), and by 1.1 at most, and had the right sign in 14 of the 14 of 0.2 eV or more. It missed 4 distances between lines of unlike elements by 0.34 eV on average, or 0.16% (HSE06 by 0.26 eV and PBEsol by 0.53 eV), and by 0.5 at most. That met our own marks. It had no case like this one, with such a species on this sort of substrate, so these values' errors may be larger. A transition metal's own line in a compound is less sure: r²SCAN missed 6 measured shifts of Ti, Cr, Fe and Co between gases by 0.45 eV on average, or 18% (HSE06 by 0.30 eV). The scale of Hf is set in a metallic crystal, and carries over to other materials less well. On such scales r²SCAN's binding energies of gases were off from measurements by -0.1 to +0.1 eV for Sn, -1.2 to -0.3 eV for Ti, -1.1 to -0.3 eV for Cr, +0.3 to +0.4 eV for Fe and +0.2 to +0.9 eV for Co (at most 0.3%), and no other element was tested. A distance between such a line and another element's has that error too, and shifts between like compounds should be surer. On the molecules by which we chose the PAW files, r²SCAN's shifts differed on average from those of all-electron PySCF, whose whole core relaxes, by 0.04 eV for Hf (2%; 3 molecules; 0.25 eV in the final-state part alone), 0.03 eV for O (2%; 8 molecules; 0.05 eV in the final-state part alone), 0.05 eV for C (1%; 10 molecules; 0.03 eV in the final-state part alone) and 0.18 eV for Si (7%; 6 molecules; 0.11 eV in the final-state part alone). In tests on a few insulators and semiconductors, a line moved by 0.03 eV on average and 0.16 at most with the holes twice as far apart, at the same coverage (21 holes, in PBEsol); by 0.03 eV on average and 0.10 at most with a thicker slab (9 holes, in PBEsol); by 0.01 eV on average and 0.08 at most with a finer k-mesh (15 holes, in PBEsol); by 0.03 eV on average and 0.13 at most with a cutoff of 600 eV and exact projectors (9 holes, in r²SCAN). Between our thin slabs of one compound, the distance of the substrate's own lines from each other varies by up to about 0.4 eV (0.7 in SrTiO₃). No shift of a surface species from a free molecule was checked against measurements, and such a one also has the error of the face's vacuum level. The lines are for this coverage, and include the field of the species in the other cells. In three PBEsol tests outside metals, a quarter of the coverage moved a line by 0.14 to 0.37 eV, or 14 to 27% of the species' change to the vacuum level. A line also depends on its structure: bonds 0.02 Å shorter moved one molecule's Hf 4f by 0.22 eV.", "substrate": {"about": "Its own lines are of a hole on one atom near the clean slab's middle, which is only 5 Å under its outermost atoms, moved by their initial-state shifts to the mean of that element's atoms there.", "binding_energy_eV": {"Si 2p3/2": {"r²SCAN": 108.09, "HSE06": 108.1, "PBEsol": 107.83}, "O 1s": {"r²SCAN": 537.34, "HSE06": 537.28, "PBEsol": 537.31}}, "standard_deviation_of_those_atoms'_levels_in_r²SCAN_eV": {"Si": 0.22, "O": 0.18}, "electronic_permittivity_in_the_slab's_middle_in_r²SCAN": 2.3, "change_of_the_vacuum_level_from_the_clean_face's_in_r²SCAN_eV": -0.29}, "lines": [{"line": "Hf 4f7/2", "atom": "Hf1", "which_is": "Hf in C12H28HfO4, bonded to 4 O, and to O of the surface", "atoms_like_it_with_itself": 1, "bond_lengths_ang": {"O": [1.93, 1.93, 1.95, 2.54], "surface O": [2.0]}, "height_over_the_clean_face's_outermost_heavy_atom_ang": 1.0, "binding_energy_eV": {"r²SCAN": 21.23, "HSE06": 21.26, "PBEsol": 20.89}, "shifts": [{"from": "free Hf(OiPr)4's Hf bonded to 4 O", "eV": {"r²SCAN": 0.02, "HSE06": 0.03, "PBEsol": 0.0}, "initial-state_part_in_r²SCAN_eV": 0.57, "final-state_part_in_r²SCAN_eV": -0.55}], "in_r²SCAN": {"bader_charge_without_and_with_the_hole_e": [2.59, 2.73], "species'_gain_of_bader_electrons_with_the_hole": 0.2, "correction_for_the_hole's_images_already_included_eV": 1.58}}, {"line": "O 1s", "atom": "O2", "which_is": "O in C12H28HfO4, bonded to C and Hf, and to Si of the surface", "atoms_like_it_with_itself": 1, "bond_lengths_ang": {"C": [1.47], "Hf": [2.54], "surface Si": [1.67]}, "height_over_the_clean_face's_outermost_heavy_atom_ang": 0.3, "binding_energy_eV": {"r²SCAN": 537.61, "HSE06": 537.6, "PBEsol": 537.63}, "shifts": [{"from": "the substrate's own line", "eV": {"r²SCAN": 0.27, "HSE06": 0.32, "PBEsol": 0.33}, "initial-state_part_in_r²SCAN_eV": 0.59, "final-state_part_in_r²SCAN_eV": -0.32}, {"from": "free Hf(OiPr)4's O bonded to C and Hf", "eV": {"r²SCAN": 1.2, "HSE06": 1.22, "PBEsol": 1.11}, "initial-state_part_in_r²SCAN_eV": 1.56, "final-state_part_in_r²SCAN_eV": -0.36}], "in_r²SCAN": {"bader_charge_without_and_with_the_hole_e": [-1.39, -0.8], "species'_gain_of_bader_electrons_with_the_hole": 0.16, "correction_for_the_hole's_images_already_included_eV": 1.52}}, {"line": "C 1s", "atom": "C3", "which_is": "C in C12H28HfO4, bonded to H, O and 2 C", "atoms_like_it_with_itself": 4, "bond_lengths_ang": {"H": [1.1], "O": [1.42], "C": [1.52, 1.52]}, "height_over_the_clean_face's_outermost_heavy_atom_ang": 1.8, "binding_energy_eV": {"r²SCAN": 291.38, "HSE06": 291.44, "PBEsol": 291.4}, "shifts": [{"from": "free Hf(OiPr)4's C bonded to H, O and 2 C", "eV": {"r²SCAN": -0.4, "HSE06": -0.4, "PBEsol": -0.42}, "initial-state_part_in_r²SCAN_eV": 0.22, "final-state_part_in_r²SCAN_eV": -0.62}], "in_r²SCAN": {"bader_charge_without_and_with_the_hole_e": [0.55, -0.53], "species'_gain_of_bader_electrons_with_the_hole": 0.07, "range_of_the_like_atoms'_initial-state_shifts_from_this_one_eV": [-0.1, 0.47], "correction_for_the_hole's_images_already_included_eV": 1.6}}, {"line": "O 1s", "atom": "O4", "which_is": "O in C12H28HfO4, bonded to C and Hf", "atoms_like_it_with_itself": 3, "bond_lengths_ang": {"C": [1.41], "Hf": [1.95]}, "height_over_the_clean_face's_outermost_heavy_atom_ang": 2.1, "binding_energy_eV": {"r²SCAN": 536.07, "HSE06": 536.04, "PBEsol": 536.19}, "shifts": [{"from": "the substrate's own line", "eV": {"r²SCAN": -1.27, "HSE06": -1.24, "PBEsol": -1.12}, "initial-state_part_in_r²SCAN_eV": -0.75, "final-state_part_in_r²SCAN_eV": -0.52}, {"from": "free Hf(OiPr)4's O bonded to C and Hf", "eV": {"r²SCAN": -0.34, "HSE06": -0.34, "PBEsol": -0.34}, "initial-state_part_in_r²SCAN_eV": 0.23, "final-state_part_in_r²SCAN_eV": -0.57}], "in_r²SCAN": {"bader_charge_without_and_with_the_hole_e": [-1.24, -0.72], "species'_gain_of_bader_electrons_with_the_hole": 0.11, "range_of_the_like_atoms'_initial-state_shifts_from_this_one_eV": [-0.15, 0.05], "correction_for_the_hole's_images_already_included_eV": 1.62}}, {"line": "C 1s", "atom": "C5", "which_is": "C in C12H28HfO4, bonded to 3 H and C", "atoms_like_it_with_itself": 8, "bond_lengths_ang": {"H": [1.09, 1.09, 1.09], "C": [1.52]}, "height_over_the_clean_face's_outermost_heavy_atom_ang": 3.3, "binding_energy_eV": {"r²SCAN": 289.92, "HSE06": 289.94, "PBEsol": 289.93}, "shifts": [{"from": "free Hf(OiPr)4's C bonded to 3 H and C", "eV": {"r²SCAN": -0.25, "HSE06": -0.25, "PBEsol": -0.27}, "initial-state_part_in_r²SCAN_eV": 0.25, "final-state_part_in_r²SCAN_eV": -0.5}], "in_r²SCAN": {"bader_charge_without_and_with_the_hole_e": [-0.03, -1.1], "species'_gain_of_bader_electrons_with_the_hole": 0.06, "range_of_the_like_atoms'_initial-state_shifts_from_this_one_eV": [-0.22, 0.46], "correction_for_the_hole's_images_already_included_eV": 1.66}}, {"line": "Si 2p3/2", "atom": "Si6", "which_is": "surface Si bonded to 2 O and C, and to O of the species", "atoms_like_it_with_itself": 1, "bond_lengths_ang": {"O": [1.62, 1.63], "C": [1.84], "species O": [1.67]}, "height_over_the_clean_face's_outermost_heavy_atom_ang": -0.4, "binding_energy_eV": {"r²SCAN": 107.38, "HSE06": 107.42, "PBEsol": 107.21}, "shifts": [{"from": "the substrate's own line", "eV": {"r²SCAN": -0.71, "HSE06": -0.68, "PBEsol": -0.63}, "initial-state_part_in_r²SCAN_eV": -0.58, "final-state_part_in_r²SCAN_eV": -0.13}], "in_r²SCAN": {"bader_charge_without_and_with_the_hole_e": [3.1, 2.98], "correction_for_the_hole's_images_already_included_eV": 1.48}}, {"line": "O 1s", "atom": "O7", "which_is": "surface O bonded to Si, and to Hf of the species", "atoms_like_it_with_itself": 1, "bond_lengths_ang": {"Si": [1.59], "species Hf": [2.0]}, "height_over_the_clean_face's_outermost_heavy_atom_ang": -1.0, "binding_energy_eV": {"r²SCAN": 535.95, "HSE06": 535.93, "PBEsol": 535.98}, "shifts": [{"from": "the substrate's own line", "eV": {"r²SCAN": -1.39, "HSE06": -1.35, "PBEsol": -1.32}, "initial-state_part_in_r²SCAN_eV": -0.93, "final-state_part_in_r²SCAN_eV": -0.46}], "in_r²SCAN": {"bader_charge_without_and_with_the_hole_e": [-1.49, -0.83], "correction_for_the_hole's_images_already_included_eV": 1.48}}, {"line": "O 1s", "atom": "O8", "which_is": "surface O bonded to 2 Si", "atoms_like_it_with_itself": 1, "bond_lengths_ang": {"Si": [1.61, 1.62]}, "height_over_the_clean_face's_outermost_heavy_atom_ang": -4.0, "binding_energy_eV": {"r²SCAN": 537.45, "HSE06": 537.39, "PBEsol": 537.38}, "shifts": [{"from": "the substrate's own line", "eV": {"r²SCAN": 0.11, "HSE06": 0.11, "PBEsol": 0.08}, "initial-state_part_in_r²SCAN_eV": 0.13, "final-state_part_in_r²SCAN_eV": -0.02}], "in_r²SCAN": {"bader_charge_without_and_with_the_hole_e": [-1.63, -0.91], "correction_for_the_hole's_images_already_included_eV": 1.37}}, {"line": "Si 2p3/2", "atom": "Si9", "which_is": "surface Si bonded to 4 O", "atoms_like_it_with_itself": 1, "bond_lengths_ang": {"O": [1.61, 1.62, 1.62, 1.63]}, "height_over_the_clean_face's_outermost_heavy_atom_ang": -3.1, "binding_energy_eV": {"r²SCAN": 108.14, "HSE06": 108.17, "PBEsol": 107.87}, "shifts": [{"from": "the substrate's own line", "eV": {"r²SCAN": 0.05, "HSE06": 0.06, "PBEsol": 0.04}, "initial-state_part_in_r²SCAN_eV": 0.07, "final-state_part_in_r²SCAN_eV": -0.02}], "in_r²SCAN": {"bader_charge_without_and_with_the_hole_e": [3.23, 3.51], "correction_for_the_hole's_images_already_included_eV": 1.39}}], "agreement_of_the_functionals": {"shifts_whose_sign_they_agree_on": 8, "shifts_whose_sign_they_disagree_on": 0, "other_shifts_within_0.1_eV_of_zero_in_one_or_more": 3, "their_mean_span": "0.06 eV, or 10% of the shifts' mean size"}, "clean_face's_top_atoms'_binding_energies_in_r²SCAN_eV": ["C bonded to 3 H and Si, 0.7 Å deep: 289.31", "Si bonded to 3 O and C, 1.6 Å deep: 107.43", "O bonded to 2 Si, 1.6 Å deep: 537.11", "Si bonded to 2 O and 2 C, 1.8 Å deep: 106.66", "Si bonded to 4 O, 2.1 Å deep: 108.08"], "structure": {"about": "In Å, with z along the outward normal. The atoms with lines are numbered, and the rest of the species and the slab's nearest atoms follow.", "cell_ang": [[16.904, 0.0, 0.0], [-0.008, 17.164, 0.0], [0.0, 0.0, 26.0]], "atoms": ["Hf1 0.00 0.00 0.00", "O2 2.36 0.60 -0.72", "C3 0.42 -3.01 0.86", "O4 0.34 1.57 1.11", "C5 0.28 -3.12 2.36", "Si6 3.24 -0.63 -1.42", "O7 -0.46 -0.03 -1.95", "O8 3.36 -1.13 -5.00", "Si9 2.07 -0.71 -4.11", "C -3.46 1.36 1.18", "C -2.62 0.22 1.72", "C -3.47 -0.91 2.28", "O -1.78 -0.28 0.70", "H -4.07 1.81 1.98", "H -4.13 1.01 0.40", "H -2.82 2.14 0.75", "H -1.98 0.61 2.53", "H -4.10 -1.33 1.50", "H -4.11 -0.54 3.09", "H -2.83 -1.71 2.68", "C -0.85 -3.42 0.12", "O 0.79 -1.68 0.52", "H 1.20 -2.83 2.86", "H 0.03 -4.15 2.66", "H -0.52 -2.46 2.71", "H 1.24 -3.67 0.53", "H -0.72 -3.28 -0.96", "H -1.69 -2.80 0.45", "H -1.08 -4.47 0.31", "C -0.36 3.26 2.66", "C 0.71 2.24 2.28", "C 0.97 1.24 3.40", "H -1.30 2.76 2.89", "H -0.53 3.95 1.84", "H -0.05 3.84 3.54", "H 1.64 2.79 2.09", "H 0.05 0.70 3.64", "H 1.72 0.51 3.09", "H 1.32 1.74 4.30", "C 3.29 2.70 -1.66", "C 2.86 1.95 -0.41", "C 3.95 1.85 0.64", "H 3.45 3.75 -1.39", "H 2.50 2.66 -2.41", "H 4.20 2.30 -2.10", "H 1.99 2.44 0.02", "H 3.59 1.31 1.52", "H 4.26 2.85 0.95", "H 4.83 1.33 0.25", "Si -1.73 0.01 -2.90", "Si 4.38 -2.13 -5.73", "O 2.26 -1.19 -2.58", "O 0.82 -1.61 -4.60", "O 1.87 0.90 -4.26", "O 4.54 -0.07 -2.22", "C 3.77 -1.91 -0.21", "H 2.91 -2.45 0.20", "H 6.84 1.07 -0.79", "H 0.51 3.62 -1.61", "H 6.37 -0.48 -0.11", "H -5.48 -0.95 -0.45", "H 4.44 -2.62 -0.70", "H 4.30 -1.45 0.63", "H -3.96 -1.70 -0.94", "H -0.88 4.14 -0.67", "O 5.87 -1.69 -5.34", "O -1.52 1.06 -4.12", "O -3.03 0.59 -2.11", "O 4.30 -2.08 -7.34", "O 4.25 -3.68 -5.31", "H 0.80 -6.17 -0.70", "O -2.19 -1.48 -3.49", "C 6.92 0.00 -0.93"]}, "run_times": ["the ground state of a slab in VASP, in PBEsol and then r²SCAN and then HSE06, with its answer to a field (271 atoms): 7,028 s on 16 vCPUs (AMD EPYC).", "a core hole of a slab in VASP, in PBEsol and then r²SCAN and then HSE06, 9 runs (271 atoms): 4,369 to 7,755 s each on 16 vCPUs (AMD EPYC, Intel Xeon)."]}